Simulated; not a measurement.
{"formula": "CaSi", "space_group": "P2_12_12_1", "property": "orbital make-up of the electronic states", "method": {"name": "r²SCAN, with Löwdin's projections of the states", "program": "our DFT code", "known_error": "In our tests on 61 crystals, our DFT code and VASP agreed within 0.05 eV on a centre and 1 point on a share nine times in ten, but another choice of orbitals often changes a share by 10 to 60% of itself, and typically moves a centre by 0.1 eV, or by 0.3 for an early metal's d and 0.7 for a metal's p."}, "notes": ["Our DFT code projects the states on free atoms' orbitals, made orthogonal by Löwdin's method, and our own script averages over energy, so counts and shares are approximate.", "A shell's centre is the mean energy of the middle 80% of its filled states, over all its element's atoms, and its marks are the means around their 10% and 90% points. Its count includes its share of the bonds, so a formally empty shell has one too.", "Energies are from the valence-band top, and states are counted down to −17 eV. A shell may have gaps between its marks, so its centre is a mean and needn't be a level. Weight in a distant band can pull a mark far out, and the centre too.", "The shares of the highest filled and the lowest empty state are means over any states that are degenerate with them. Those within 0.3 eV can differ, since a flatter band nearby can outweigh that state.", "The rest of the states lies in shells that aren't named, such as most elements' outer s, or in no orbital, as between the atoms. Most metals' empty p shells aren't projected on, so their neighbours' counts and shares take in part of that weight.", "The empty d shell of Ca is projected on for the shares, and not for the counts.", "The d shell of Ca is wide enough to take in part of the neighbours' states, so its weight in the filled states can be too high."], "values": {"filled_shells": {"Si 3p": {"electrons_per_atom": 3.6, "centre_eV": -2.35, "lower_mark_eV": -5.9, "upper_mark_eV": -0.6}}, "shares_within_0.3_eV_of_the_valence_band_top_percent": {"Si 3p": 59, "Ca 3d": 32, "the rest": 9}, "shares_within_0.3_eV_of_the_conduction_band_bottom_percent": {"Ca 3d": 57, "Si 3p": 18, "the rest": 25}, "shares_of_the_highest_filled_state_percent": {"Si 3p": 56, "Ca 3d": 38, "the rest": 7}, "shares_of_the_lowest_empty_state_percent": {"Ca 3d": 54, "Si 3p": 19, "the rest": 27}}, "structure": {"cell": {"a": 5.93, "b": 5.999, "c": 10.626}, "sites": [["Ca", "4a", 0.0994, 0.0969, 0.0681], ["Ca", "4a", 0.1654, 0.3459, 0.7197], ["Si", "4a", 0.0976, 0.5594, 0.969], ["Si", "4a", 0.1691, 0.1607, 0.3636]], "relaxed_in": "r²SCAN", "starting_structure": "a calculated one from the Alexandria database"}, "ground_state": {"method": "r²SCAN", "program": "our DFT code", "energy_above_hull_meV_per_atom": 84, "magnetic_order": "none"}, "notes_on_the_results": {"notes": ["The remaining notes are on the crystal's structure and ground state.", "The crystal lies 84 meV per atom above another structure of this formula, a measured one (COD 1537395) in space group Cmcm.", "At its size, the gap in r²SCAN is typically 20 to 40% too narrow, by our tests, and can be under half the real one."]}, "run_times": {"this_property": ["Our DFT code, r²SCAN single point with density of states, 2 runs (16 atoms, 75 k-points, 600-point k-mesh for the density of states): 81 to 83 s each on 16 vCPUs (Intel Xeon).", "Of these, the runs added for the analysis of the shells (methods run: r²SCAN) used 22 vCPU-minutes.", "Of these, the runs added for the analysis of the band edges (methods run: r²SCAN) used 22 vCPU-minutes.", "A calculation may also rest on runs that weren't added for it."]}}